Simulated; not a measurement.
{"property": "XPS core-level shifts at a defect", "host": "α-Al₂O₃", "formula": "Al2O3", "space_group": "R-3c", "defect": "an interstitial Ru", "symbol": "Ru_i(+2)", "charge": 2, "series": ["Core-level shifts of Ru in α-Al₂O₃", "Core-level shifts of the host's atoms around an interstitial guest in α-Al₂O₃"], "method": "Every value is calculated by DFT, and not measured, in the plane-wave PAW program VASP 6.6.1. The cell has 190 sites, on a lattice from r²SCAN in our DFT code, with one mean-value k-point, a cutoff of 410 eV and the PAW files Al_GW, O and Ru_pv. The start is the lowest state of this charge in an earlier search of many sites, shapes and spins, in r²SCAN and HSE06. Its relaxation is in the meta-GGA r²SCAN, as a closed shell. That state's bonds, charges and core levels are used to choose at most three atoms, within 5.5 Å of the defect. On that structure, r²SCAN, the screened hybrid HSE06 and the GGA PBEsol give each one's binding energy as the difference of two total energies (ΔSCF), without and with a whole core hole. Its electron leaves the cell, the valence electrons relax, and the atoms and the other core electrons are held. The hole has no spin, and there is no spin–orbit coupling. Such an energy holds a constant of the PAW file, so only its shift is given, from a reference in the same supercell. Our own code aligns each cell with the perfect one by its far atoms' core levels, and takes out the potential of a charged defect's images, as Kumagai and Oba's point charges (Phys. Rev. B 89, 195205) in the crystal's calculated static permittivity. Bader charges are from critic2, with the smooth valence density summed in the whole density's basins, so they can differ from all-electron ones. The warm-ups start from neutral atoms' density, which in a charged cell draws a harmless warning from VASP's mixer (BRMIX).", "definitions": "A positive shift is to a higher binding energy. It's that between two peaks of one sample, with one Fermi level, in the limit of few defects. A defect that moves the Fermi level also moves all the peaks together, which isn't counted. A charged defect's own potential is counted, with no screening by free carriers or by a nearby defect of the other sign. The initial-state part is from the Kohn–Sham core level in the ground state, and the screening part is the rest, which is negative where the electrons screen the hole better than at the reference. The final state is the one that an SCF with a closed shell reached, and there are no satellites, widths or intensities. Few atoms lie beside a dilute defect, so a shift doesn't show that its peak could be seen. A small v is a vacancy.", "lab_check": "This method missed its lab check, whose mark was a mean miss of 25%. On 36 shifts of a host's atom with one or two known bonds changed, r²SCAN's mean miss was 0.63 eV, or 56% of the measured shifts' mean size (59% in HSE06 and 52% in PBEsol). Of the 34 that were measured at 0.3 eV or more, it gave 33 the right sign and 1 almost no shift, but it gave the smaller shift of Si–H in silicon the wrong sign. All are lines of O, C, Si, Ge or As, so no metal's line was checked, and none was measured at a lone defect in a bulk crystal. They are of the same bond at a surface, at an interface or in a film, where its strain, screening and charge differ. Our shift was too large in 13 of the 14 where our defect was charged (mostly O–H), and too small in 15 of the 22 where it was neutral. On 6 shifts between two forms of a guest, mostly in heavily doped or implanted samples, r²SCAN's mean miss was 2.55 eV (89%), with every sign right. Most of that miss is from two shifts in SiO₂ between forms of opposite charge, which it made about 2.5 times too large.", "known_error": "In our tests in r²SCAN, a cell about twice as large moved 35 shifts at 16 charged defects by a mean 0.02 eV (1.5% of their mean size) and at most 0.08, and 12 shifts at 6 neutral ones by a mean 0.04 eV (6%) and at most 0.15, at a deep defect in silicon. A cutoff of 600 eV with harder PAW files for the light elements moved 20 shifts by a mean 0.01 eV (0.7%). Like atoms' core levels in the perfect cells differ by up to 0.04 eV, and mostly by under 0.01, so a shift of under 0.1 eV means little. Searching 47 defects again, with three times the random moves, found a state that was over 0.1 eV lower at 5 of their 154 stable charges (3%), all in oxides.", "notes": ["In our tests on a few gas molecules, the frozen core of this PAW file for Al put two Al 2p shifts a mean 0.15 eV (12%) off all-electron ΔSCF's in PySCF."], "lines": [{"line": "Ru 3d", "atom": "Ru1", "which": "the defect's own Ru", "neighbours_in_r²SCAN": "6 O at 2.05 Å and 2 Al at 2.27 Å", "Bader_charge_in_r²SCAN_e": 0.76, "against": "the line of Ru_Al(-1) in the same crystal", "shift_eV": {"r²SCAN": 2.61, "HSE06": 2.61, "PBEsol": 2.55}, "agreement_between_methods": "The three methods agree on the sign. They span 0.06 eV, or 2% of their mean size.", "parts_in_r²SCAN_eV": {"initial_state": 2.79, "screening": -0.18}, "alignment_and_images_included_in_r²SCAN_eV": 1.12, "reference_sites_in_r²SCAN": [{"neighbours": "6 O at 2.07 to 2.08 Å and 1 Al at 2.56 Å", "Bader_charge_e": 1.01}]}, {"line": "O 1s", "atom": "O6", "which": "the O whose bonds the defect changes most, or one of several such, which is on or near a site of its own, 2.0 Å from the nearest part of the defect", "neighbours_in_r²SCAN": "4 Al at 1.89 to 2.07 Å and 1 Ru at 2.05 Å", "Bader_charge_in_r²SCAN_e": -1.54, "against": "the line of O in the perfect crystal", "shift_eV": {"r²SCAN": 1.22, "HSE06": 1.28, "PBEsol": 1.23}, "agreement_between_methods": "The three methods agree on the sign. They span 0.06 eV, or 5% of their mean size.", "parts_in_r²SCAN_eV": {"initial_state": 1.73, "screening": -0.51}, "alignment_and_images_included_in_r²SCAN_eV": 0.81, "reference_sites_in_r²SCAN": [{"neighbours": "4 Al at 1.86 to 1.97 Å", "Bader_charge_e": -1.67}]}, {"line": "Al 2p", "atom": "Al9", "which": "the Al whose bonds the defect changes most, or one of several such, which is on or near a site of its own, 2.3 Å from the nearest part of the defect", "neighbours_in_r²SCAN": "6 O at 1.81 to 2.07 Å and 1 Ru at 2.27 Å", "Bader_charge_in_r²SCAN_e": 2.48, "against": "the line of Al in the perfect crystal", "shift_eV": {"r²SCAN": 0.85, "HSE06": 0.91, "PBEsol": 0.79}, "agreement_between_methods": "The three methods agree on the sign. They span 0.12 eV, or 14% of their mean size.", "parts_in_r²SCAN_eV": {"initial_state": 1.13, "screening": -0.28}, "alignment_and_images_included_in_r²SCAN_eV": 0.81, "reference_sites_in_r²SCAN": [{"neighbours": "6 O at 1.86 to 1.97 Å", "Bader_charge_e": 2.51}]}], "structure_in_r²SCAN": {"shape": "One Ru lies between the sites, with 6 O at 2.05 Å and 2 Al at 2.27 Å.", "largest_force_eV_per_Å": 0.02, "nearest_and_most_shifted_atoms": {"columns": "atom, x, y and z (Å from the defect's middle), Bader charge (e), and initial-state shift (eV; Al 2p, O 1s and Ru 3d) from its own site in the perfect crystal, or for one of the defect's own atoms from its reference", "rows": ["Ru1 0.000 0.000 0.000 +0.76 +2.79", "O2 1.718 0.063 1.114 -1.54 +1.72", "O3 -0.914 1.456 1.114 -1.54 +1.73", "O4 -1.718 -0.063 -1.114 -1.54 +1.73", "O5 0.914 -1.457 -1.113 -1.54 +1.73", "O6 -0.804 -1.520 1.114 -1.54 +1.73", "O7 0.805 1.521 -1.113 -1.54 +1.73", "Al8 0.000 0.000 -2.268 +2.48 +1.13", "Al9 0.000 0.000 2.269 +2.48 +1.13", "Al10 -2.453 1.444 -0.243 +2.51 +0.86", "Al11 0.024 2.847 0.244 +2.51 +0.86", "Al12 2.477 1.403 -0.243 +2.51 +0.86", "Al13 -2.477 -1.403 0.244 +2.51 +0.86", "Al14 2.454 -1.444 0.244 +2.51 +0.86", "Al15 -0.023 -2.847 -0.243 +2.51 +0.86", "O16 3.098 -0.127 -1.085 -1.67 +0.81"]}, "references": {"Ru_Al(-1)": "One Ru lies on a 6-fold site of Al, with 6 O at 2.07 to 2.08 Å and 1 Al at 2.56 Å."}, "primitive_cell_Å": ["-4.7596 0.0000 0.0000", "2.3798 -4.1219 0.0000", "-2.3798 1.3740 4.3321"], "supercell_matrix": [[-2, -3, -1], [0, 2, -1], [3, 0, -1]], "nearest_image_Å": 12.7}, "run_times": ["r²SCAN relaxation in VASP, with core levels and a triplet's single point, 2 runs (190 to 191 atoms): 1,021 to 1,168 s each on 16 vCPUs (AMD EPYC).", "r²SCAN relaxation of the perfect cell in VASP, with core levels and Bader charges (190 atoms): 284 s on 16 vCPUs (AMD EPYC).", "r²SCAN single point in VASP, and its Bader charges in critic2, 3 runs (190 to 191 atoms): 176 to 226 s each on 16 vCPUs (AMD EPYC, Intel Xeon).", "r²SCAN single points without a core hole and with each, in VASP, from a semilocal warm-up, 4 runs (190 to 191 atoms): 305 to 827 s each on 16 vCPUs (AMD EPYC).", "HSE06 single point without a core hole, in VASP, from a semilocal warm-up, 3 runs (190 to 191 atoms): 938 to 1,105 s each on 16 vCPUs (AMD EPYC).", "HSE06 single point with a core hole, in VASP, from a semilocal warm-up, 6 runs (190 to 191 atoms): 864 to 1,133 s each on 16 vCPUs (AMD EPYC, Intel Xeon).", "PBEsol single points without a core hole and with each, in VASP, from a semilocal warm-up, 4 runs (190 to 191 atoms): 177 to 458 s each on 16 vCPUs (AMD EPYC).", "PBEsol single point without a core hole, in VASP, from a semilocal warm-up (190 atoms): 63 s on 16 vCPUs (Intel Xeon)."]}